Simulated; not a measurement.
{"material": "amorphous SiO₂/largely crystalline HfO₂ with an oxide layer of Cs", "family": "dipole layers between amorphous silica and largely crystalline hafnia", "design": {"dopant": "Cs", "codopant": null, "share": 50}, "added_cations_1e14_per_cm2": {"Cs": 7.26}, "method": "Learned potentials made this structure. NEP89 quenched the two films, and PET-MAD relaxed them, and then, with every mass set to 25 u, melted the middle of the stack at 5000 K, held it at 3200 K for 4.5 ps, cooled it to 1400 K in 9 ps and then to 100 K, and relaxed it. r²SCAN at 500 eV (PAW, Γ point, dipole correction) then relaxed it for up to 12 steps, towards 0.12 eV/Å. Atoms tagged 0 stayed where the potentials put them, and those tagged 2 moved as one body. The undoped stacks' and crystalline oxides' values were calculated beforehand in the DFT code, with the same PAW files. A threshold shift is the vacuum step of a blank, which is the same stack with a layer of HfO₂, less this stack's.", "check_against_measurements": "This method missed its check: for six elements, differences between mean shifts were 0.32 V off, where 0.25 was allowed and predicting no change gives 0.44. That supports a large change's direction, and not its size. The other quantities are unchecked. No measured shift was compared for Cs.", "limits": "There is no silicon channel, gate metal or fixed charge, and the layer was put at the interface by hand. The potentials have no explicit long-range electrostatics. PET-MAD's energies favour large dipoles more than r²SCAN's do, so it probably exaggerates differences between layers. The slab's free faces can set its gap. The melt's height is fixed by an assumed volume for each oxide, which the added thickness mostly repeats.", "note": "This is one small glass. Its step scatters from glass to glass by 0.6 to 1.2 V, depending on the layer, so only the mean of many is a prediction. A state's shares are as the DFT code divides it among the atoms, and another division would give other shares.", "zero_of_the_shifts": "The blank only adds HfO₂ to HfO₂, which should shift nothing, yet its vacuum step lies 0.26 ± 0.05 V from that of the stack with no layer, for an unknown cause. So the zero of these shifts is unsure by about that much, and those from the blank were mostly more negative than the measured ones.", "threshold_shift_of_all_cells_V": {"mean": -2.41, "standard_error": 0.131, "cells": 118, "mean_from_the_stack_with_no_layer": -2.133}, "r2SCAN": {"vacuum_step_hafnia_less_silica_eV": 1.417, "slab_gap_eV": 1.924, "highest_filled_state_shares": {"O": 0.92, "Si": 0.0, "Hf": 0.05, "Cs": 0.03}, "lowest_empty_state_shares": {"O": 0.57, "Si": 0.38, "Hf": 0.0, "Cs": 0.05}, "threshold_shift_V": -2.961, "largest_force_left_eV_per_angstrom": 0.452, "dopants": {"Cs": {"effective_coordination_number": 3.8, "oxygen_bond_angstrom": 2.91, "share_of_its_oxygens_on_Si": 0.21, "share_of_its_oxygens_on_Hf": 0.79}}, "Si_O_Si_bridges": 46, "oxygens_on_one_Si": 3, "O_O_bonds": 0}, "structure_from_the_learned_potentials": {"cell_angstrom": [10.5, 10.5, 31.0], "elements": "O Si Si Si O O O Si O O O O O O O Si O O Si Si O O Si O O Si O O Si O Si O Si O Si O O O Si O O O O O Si Si O O O Si O O O O Si O O Si O O O O O Si O Si O Si Si Si O O O O O Hf O Hf O O Hf Hf Hf Hf Hf O O O Hf O O O O Hf O Hf O O O O O O O O O O O O O Hf O Hf Hf O Hf Hf O O O O Hf Hf O O O Hf O O Hf O Hf Hf Hf O O O Hf O O O O Hf O O Cs Cs Cs Cs Cs Cs O O Cs O Cs O", "tags": "111010100110101011000100100011101000011111101111011010101000010100111010111121111111212121222221221212221222122122211111211122211122221122122121111111111111", "positions_angstrom": [[3.013, 8.146, 11.767], [5.685, 9.638, 10.243], [3.657, 7.761, 10.304], [6.634, 8.382, 7.735], [3.0, 1.051, 12.151], [3.826, 2.789, 9.05], [6.288, 9.213, 11.706], [9.465, 2.589, 8.503], [0.504, 2.255, 8.039], [1.053, 7.444, 13.482], [2.431, 7.201, 9.369], [0.215, 10.23, 7.997], [5.64, 0.83, 13.073], [9.564, 5.928, 6.316], [5.27, 0.702, 10.503], [0.152, 10.073, 6.361], [0.062, 1.711, 12.281], [6.448, 5.037, 11.674], [8.408, 1.641, 6.066], [4.251, 2.934, 7.511], [5.741, 6.997, 7.737], [7.454, 9.545, 14.105], [5.97, 5.375, 7.658], [7.142, 5.053, 6.594], [4.068, 4.92, 10.334], [5.689, 0.572, 6.328], [8.088, 7.968, 7.192], [10.138, 7.206, 8.626], [1.386, 0.807, 11.808], [2.545, 5.578, 12.435], [5.586, 5.448, 10.362], [8.391, 1.663, 7.701], [3.635, 3.408, 10.496], [6.766, 9.087, 9.177], [2.854, 0.858, 6.374], [1.548, 0.157, 5.702], [4.211, 0.313, 5.658], [1.281, 0.708, 10.213], [0.83, 6.969, 9.697], [8.055, 3.056, 12.269], [6.163, 3.88, 14.097], [1.13, 9.898, 12.586], [2.104, 3.374, 11.062], [4.683, 4.481, 7.211], [1.464, 8.365, 12.211], [6.935, 10.268, 12.833], [0.348, 4.855, 12.867], [9.245, 2.268, 10.088], [3.076, 2.492, 6.449], [6.66, 3.766, 12.66], [0.733, 5.45, 10.287], [6.43, 4.784, 9.094], [0.507, 7.976, 10.946], [9.149, 4.119, 8.107], [1.478, 5.842, 13.716], [2.651, 0.53, 7.984], [4.228, 9.131, 9.71], [9.586, 7.378, 7.093], [9.504, 0.503, 5.668], [8.792, 3.213, 5.668], [6.974, 1.133, 5.478], [5.129, 6.997, 10.472], [6.045, 9.573, 6.823], [4.614, 1.235, 11.895], [5.433, 1.809, 7.365], [8.686, 4.574, 6.613], [8.153, 0.537, 11.957], [9.022, 1.86, 11.637], [1.394, 4.755, 11.592], [1.196, 0.878, 8.618], [4.738, 2.87, 11.649], [10.424, 8.464, 6.195], [8.393, 5.218, 21.588], [3.201, 2.27, 20.013], [1.324, 2.617, 21.817], [8.45, 6.592, 19.782], [10.168, 1.279, 23.707], [3.085, 3.88, 21.325], [4.945, 7.824, 21.835], [6.785, 5.313, 19.698], [5.013, 1.219, 20.431], [10.077, 4.036, 21.413], [10.349, 9.156, 21.332], [6.553, 9.06, 21.399], [6.668, 5.058, 25.096], [1.476, 7.88, 21.905], [4.919, 9.01, 25.46], [4.919, 2.647, 21.927], [4.919, 7.642, 23.99], [10.102, 2.789, 19.768], [3.163, 3.808, 23.51], [6.667, 6.526, 23.701], [10.171, 3.807, 23.513], [10.167, 5.057, 25.099], [3.165, 1.278, 23.705], [8.329, 1.595, 19.72], [4.915, 3.761, 25.46], [1.42, 9.007, 25.462], [3.146, 7.606, 19.9], [10.166, 6.526, 23.705], [4.934, 10.397, 21.93], [1.42, 3.76, 25.472], [1.417, 0.95, 25.522], [8.417, 0.953, 25.521], [1.378, 1.176, 18.049], [8.414, 6.205, 25.519], [6.674, 3.806, 23.513], [4.918, 0.951, 25.514], [8.53, 6.538, 17.896], [4.918, 2.392, 23.989], [6.675, 9.055, 23.507], [1.178, 1.426, 19.935], [1.417, 7.642, 23.987], [1.416, 6.203, 25.52], [8.418, 7.644, 23.988], [1.438, 6.45, 20.367], [10.394, 7.899, 19.822], [9.78, 0.253, 20.289], [6.467, 2.656, 19.817], [4.8, 5.061, 21.232], [10.168, 10.304, 25.093], [3.339, 9.147, 21.271], [1.635, 10.271, 21.068], [6.594, 7.839, 19.784], [3.169, 6.527, 23.705], [6.67, 10.307, 25.092], [10.17, 9.056, 23.506], [6.899, 0.144, 20.211], [6.654, 4.07, 21.33], [8.445, 8.235, 21.745], [1.417, 2.394, 23.996], [8.42, 2.396, 23.994], [3.167, 10.303, 25.092], [8.423, 3.761, 25.471], [8.371, 2.649, 21.792], [1.4, 5.144, 21.853], [3.166, 5.056, 25.097], [6.671, 1.278, 23.702], [4.029, 10.157, 19.602], [4.919, 6.204, 25.522], [8.421, 9.01, 25.463], [4.984, 6.473, 19.673], [3.167, 9.055, 23.505], [4.814, 6.223, 17.79], [4.769, 6.511, 14.999], [10.04, 0.793, 15.877], [6.934, 4.15, 17.148], [2.388, 9.008, 17.528], [3.381, 3.364, 17.348], [7.083, 9.164, 17.262], [2.684, 5.005, 19.629], [10.24, 5.411, 19.864], [10.465, 4.519, 17.272], [1.886, 5.51, 15.165], [8.478, 7.23, 12.46], [8.282, 1.512, 17.823]]}, "structure_after_r2SCAN": {"cell_angstrom": [10.5, 10.5, 31.0], "elements": "O Si Si Si O O O Si O O O O O O O Si O O Si Si O O Si O O Si O O Si O Si O Si O Si O O O Si O O O O O Si Si O O O Si O O O O Si O O Si O O O O O Si O Si O Si Si Si O O O O O Hf O Hf O O Hf Hf Hf Hf Hf O O O Hf O O O O Hf O Hf O O O O O O O O O O O O O Hf O Hf Hf O Hf Hf O O O O Hf Hf O O O Hf O O Hf O Hf Hf Hf O O O Hf O O O O Hf O O Cs Cs Cs Cs Cs Cs O O Cs O Cs O", "tags": "111010100110101011000100100011101000011111101111011010101000010100111010111121111111212121222221221212221222122122211111211122211122221122122121111111111111", "positions_angstrom": [[2.961, 8.102, 11.788], [5.695, 9.602, 10.286], [3.632, 7.722, 10.351], [6.634, 8.382, 7.735], [3.0, 0.896, 12.137], [3.826, 2.789, 9.05], [6.332, 9.219, 11.724], [9.465, 2.589, 8.503], [0.504, 2.255, 8.039], [1.071, 7.34, 13.555], [2.398, 7.191, 9.395], [0.215, 10.23, 7.997], [5.631, 0.832, 13.041], [9.564, 5.928, 6.316], [5.276, 0.672, 10.474], [0.152, 10.073, 6.361], [0.144, 1.653, 12.238], [6.638, 5.082, 11.629], [8.408, 1.641, 6.066], [4.251, 2.934, 7.511], [5.741, 6.997, 7.737], [7.49, 9.678, 14.15], [5.97, 5.375, 7.658], [7.142, 5.053, 6.594], [4.12, 4.89, 10.36], [5.689, 0.572, 6.328], [8.088, 7.968, 7.192], [10.138, 7.206, 8.626], [1.407, 0.683, 11.799], [2.468, 5.511, 12.354], [5.63, 5.438, 10.415], [8.391, 1.663, 7.701], [3.59, 3.404, 10.5], [6.766, 9.087, 9.177], [2.854, 0.858, 6.374], [1.548, 0.157, 5.702], [4.211, 0.313, 5.658], [1.289, 0.616, 10.187], [0.796, 6.916, 9.728], [8.412, 3.195, 12.303], [6.838, 4.382, 14.216], [1.067, 9.795, 12.566], [2.032, 3.335, 10.96], [4.683, 4.481, 7.211], [1.402, 8.251, 12.257], [6.96, 10.297, 12.832], [0.274, 4.794, 12.781], [9.29, 2.25, 10.07], [3.076, 2.492, 6.449], [7.23, 4.127, 12.768], [0.702, 5.353, 10.161], [6.43, 4.784, 9.094], [0.443, 7.823, 11.018], [9.149, 4.119, 8.107], [1.431, 5.706, 13.675], [2.651, 0.53, 7.984], [4.235, 9.082, 9.748], [9.586, 7.378, 7.093], [9.504, 0.503, 5.668], [8.792, 3.213, 5.668], [6.974, 1.133, 5.478], [5.117, 6.973, 10.511], [6.045, 9.573, 6.823], [4.6, 1.208, 11.867], [5.433, 1.809, 7.365], [8.686, 4.574, 6.613], [8.115, 0.655, 11.946], [9.122, 1.863, 11.644], [1.312, 4.694, 11.512], [1.196, 0.878, 8.618], [4.568, 2.811, 11.642], [10.424, 8.464, 6.195], [8.34, 5.201, 21.524], [3.153, 2.197, 19.981], [1.263, 2.569, 21.736], [8.406, 6.578, 19.76], [10.115, 1.236, 23.65], [3.027, 3.829, 21.278], [4.912, 7.768, 21.733], [6.73, 5.308, 19.669], [4.967, 1.177, 20.411], [10.02, 4.015, 21.374], [10.312, 9.099, 21.274], [6.51, 9.025, 21.367], [6.615, 5.015, 25.038], [1.429, 7.842, 21.833], [4.867, 8.967, 25.403], [4.868, 2.624, 21.866], [4.867, 7.599, 23.932], [10.039, 2.757, 19.732], [3.111, 3.764, 23.452], [6.615, 6.482, 23.644], [10.119, 3.764, 23.455], [10.115, 5.013, 25.041], [3.113, 1.235, 23.647], [8.277, 1.566, 19.742], [4.862, 3.718, 25.403], [1.368, 8.963, 25.404], [3.09, 7.556, 19.858], [10.114, 6.483, 23.648], [4.859, 10.342, 21.883], [1.367, 3.717, 25.415], [1.364, 0.906, 25.465], [8.365, 0.91, 25.464], [1.323, 1.204, 18.007], [8.362, 6.161, 25.462], [6.622, 3.762, 23.455], [4.866, 0.908, 25.457], [8.48, 6.549, 17.834], [4.866, 2.349, 23.931], [6.623, 9.012, 23.449], [1.118, 1.394, 19.924], [1.364, 7.598, 23.93], [1.364, 6.16, 25.462], [8.366, 7.6, 23.93], [1.383, 6.387, 20.305], [10.374, 7.875, 19.736], [9.738, 0.213, 20.24], [6.395, 2.627, 19.769], [4.724, 5.031, 21.171], [10.115, 10.26, 25.035], [3.283, 9.086, 21.24], [1.602, 10.201, 20.936], [6.564, 7.834, 19.727], [3.117, 6.484, 23.648], [6.618, 10.264, 25.034], [10.117, 9.013, 23.448], [6.87, 0.115, 20.207], [6.586, 4.036, 21.298], [8.41, 8.178, 21.629], [1.364, 2.351, 23.939], [8.367, 2.353, 23.937], [3.114, 10.26, 25.034], [8.37, 3.718, 25.414], [8.301, 2.618, 21.71], [1.345, 5.105, 21.797], [3.114, 5.012, 25.039], [6.619, 1.234, 23.644], [4.063, 10.088, 19.513], [4.867, 6.16, 25.465], [8.369, 8.967, 25.405], [4.955, 6.481, 19.7], [3.114, 9.012, 23.447], [4.746, 6.32, 17.781], [4.564, 6.555, 15.198], [9.869, 0.447, 16.133], [6.824, 4.094, 17.247], [2.3, 8.972, 17.606], [3.348, 3.223, 17.368], [6.493, 9.412, 17.471], [2.587, 4.911, 19.556], [10.173, 5.374, 19.791], [10.408, 4.2, 17.329], [1.822, 5.258, 15.093], [8.594, 7.07, 15.054], [8.185, 1.513, 17.824]]}, "run_times": ["melt and quench of 2 cells with the learned potential PET-MAD, 64 runs (156 atoms): 2,062 to 5,764 s each on 4 vCPUs (AMD EPYC, Intel Xeon).", "r²SCAN relaxation, 125 runs (156 atoms): 145 to 1,074 s each on 16 vCPUs (AMD EPYC, Intel Xeon).", "HSE06 single point, 4 runs (156 atoms): 440 to 993 s each on 16 vCPUs (AMD EPYC, Intel Xeon)."]}